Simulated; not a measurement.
{"formula": "La3MnPd12", "space_group": "P4/mmm", "property": "magnetic moments under pressure", "method": {"name": "r²SCAN, from cells of slightly less and more volume with the shape and atoms relaxed, at 0 K", "program": "dft", "known_error": "In our tests of r²SCAN on three strongly magnetic metals, the net moment's fall with pressure was within 12% of the measured one in two of them, but three times too small in YFe₂, and in 29 crystals whose d ln m/d ln V was 1 or more, another meta-GGA found no magnetic order in half, and typically differed by a factor of two in the rest."}, "notes": ["The remaining notes are on the crystal's structure and ground state.", "r²SCAN can give a metal moments that are too large, or that the real one lacks, and can choose the wrong order."], "caution": "The crystal's structure or ground state is in some doubt; see the notes after the results.", "structure": {"cell": {"a": 4.172, "c": 16.229}, "sites": [["La", "1a", 0, 0, 0], ["La", "2g", 0, 0, 0.2621], ["Mn", "1b", 0, 0, 0.5], ["Pd", "1c", 0.5, 0.5, 0], ["Pd", "1d", 0.5, 0.5, 0.5], ["Pd", "2h", 0.5, 0.5, 0.259], ["Pd", "4i", 0, 0.5, 0.1296], ["Pd", "4i", 0, 0.5, 0.3902]], "relaxed_in": "r²SCAN", "starting_structure": "a calculated one from the Alexandria database"}, "values": {"log_moment_slope_with_log_volume": 0.2, "hydrostatic_bulk_modulus_GPa": 125}, "ground_state": {"method": "r²SCAN", "program": "dft", "energy_above_hull_meV_per_atom": 24, "magnetic_order": "antiferromagnetic"}, "notes_on_the_results": {"notes": ["With 2% less and more volume (steps of 0.02 in ln V), and the shape and atoms relaxed, in the same magnetic order, the pressure changes by +2.63 and −2.38 GPa, which is a bulk modulus of 125 GPa. Each 1% of volume changes a by 0.35% and c by 0.30%.", "The integral of the spin density's size, which is 0.31 μB per atom, changes by −0.40% when squeezed and by +0.39% when stretched, so d ln m/d ln V is 0.20.", "The remaining notes are on the crystal's structure and ground state.", "A non-collinear magnetic order, of which none was calculated, is likely to be lower."]}, "run_times": {"this_property": ["r²SCAN relaxation in a fixed cell, 6 runs (32 atoms, 144 k-points, spin-polarised): from 2.4 min (2 steps) to 5.0 min (4 steps) on 16 vCPUs (Intel Xeon), summing to 23 min."]}}